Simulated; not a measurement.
{"formula": "Ge(SO3)2", "space_group": "P2_1/c", "property": "relaxed structure and formation energy", "method": {"name": "r²SCAN", "program": "dft", "known_error": "On oxides and halides in our tests, it missed measured formation enthalpies by 0.07 eV per atom and volumes by 1% on average. Its competing phases and elements may have used one too. Put on one zero, their energies agreed within 0.13 meV per atom in nine of ten, but about one magnetic run in fifty ended in another state."}, "notes": ["A learned potential took the relaxation's first steps, and DFT finished it. No distortion of lower symmetry was looked for, except any that an order of spins or orbitals brings, so the crystal may be unstable against one.", "The hull is built from a list of measured and predicted phases of these elements, in the same method. Most of those were relaxed by a learned potential and then loosely by DFT, which in a few left the potential's cell as it was.", "A label such as O1 counts that element's sites, in the structure's order.", "Our list of phases has no other structure of this formula, so none was compared.", "The gap in r²SCAN is typically 20 to 30% too narrow, by our tests."], "structure": {"cell": {"a": 4.907, "b": 6.643, "c": 8.67, "beta": 123.88}, "sites": [["Ge", "2a", 0, 0, 0], ["S", "4e", 0.32, 0.1866, 0.8086], ["O", "4e", 0.206, 0.0934, 0.2457], ["O", "4e", 0.2771, 0.1717, 0.9733], ["O", "4e", 0.3035, 0.7152, 0.5857]], "relaxed_in": "r²SCAN", "before_relaxation": {"source": "a guess, made by putting other elements into another crystal's structure, and relaxing or resizing it with learned potentials", "space_group": "P2_1/c", "cell": {"a": 4.885, "b": 6.671, "c": 8.684, "beta": 123.65}, "sites": [["Ge", "2a", 0, 0, 0], ["S", "4e", 0.3173, 0.1826, 0.8055], ["O", "4e", 0.2008, 0.0985, 0.2433], ["O", "4e", 0.279, 0.1683, 0.9721], ["O", "4e", 0.3056, 0.7133, 0.5912]]}}, "values": {"formation_energy_eV_per_atom": -1.299, "energy_above_hull_meV_per_atom": 32, "cohesive_energy_eV_per_atom": 4.28, "band_gap_eV": 3.97, "gap_is_direct": false, "least_direct_gap_eV": 4.0, "density_g_per_cm3": 3.29, "volume_Å3_per_atom": 13.04, "magnetic_order": "none", "dimensions_of_bonding": 3, "is_polar": false, "nearest_neighbours_Å": {"S–O": 1.55, "Ge–O": 1.88}, "neighbours": {"Ge": "6 O (2 at 1.88 and 4 at 1.89 Å) [GeO₆ octahedron]", "S": "3 O (2 at 1.55 and 1 at 1.56 Å)", "O1": "1 S at 1.55 Å and 1 Ge at 1.88 Å (S–O–Ge 125°)", "O2": "1 S at 1.56 Å and 1 Ge at 1.89 Å (S–O–Ge 129°)", "O3": "1 S at 1.55 Å and 1 Ge at 1.89 Å (S–O–Ge 124°)"}, "lowest_mixture_of_other_formulas": [{"formula": "Ge(SO4)2", "space_group": "P-3", "share_of_atoms": 0.815, "formation_energy_eV_per_atom": -1.385, "structure_is_from": "our own calculations"}, {"formula": "GeO2", "space_group": "P4_2/mnm", "share_of_atoms": 0.111, "formation_energy_eV_per_atom": -1.818, "structure_is_from": "the Materials Project"}, {"formula": "S", "share_of_atoms": 0.074}], "energy_above_that_mixture_meV_per_atom": 32}, "notes_on_the_results": {"notes": ["Through its 6 O, Ge shares corners with 6 S. Through its 3 O, S shares corners with 3 Ge.", "The formation energy is relative to diamond Ge, orthorhombic S₈ and O₂ molecules.", "The relaxed crystal is itself among the listed phases, one built by analogy with a form of GeSe₂O₆.", "No moments survive from a start with parallel spins.", "The band gap is indirect, from a point near k = (0, 0.28, 0) to Γ. At their nearest, the two edges' k-points lie 0.26 Å⁻¹ apart. The least direct gap lies at Γ. Here k is in the reciprocal axes of the conventional cell."]}, "run_times": {"relaxation_and_ground_state": ["The learned potential PET-MAD, first guess at the structure, which DFT may not use (18 atoms): 14 s on 4 vCPUs (AMD EPYC).", "r²SCAN single point (18 atoms, 48 k-points, spin-polarised): 18 s on 4 vCPUs (AMD EPYC).", "r²SCAN single point (18 atoms, 160 k-points): 9 s on 16 vCPUs (AMD EPYC).", "r²SCAN relaxation (18 atoms, 48 k-points, 8 steps): 10 s on 16 vCPUs (AMD EPYC).", "r²SCAN single point with band energies (18 atoms, 48 k-points, bands at 114 k-points): 14 s on 16 vCPUs (AMD EPYC).", "r²SCAN single point with band energies (18 atoms, 48 k-points, bands at 15 k-points): 12 s on 4 vCPUs (AMD EPYC).", "Together these used 12 vCPU-minutes."]}}